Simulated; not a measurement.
{"formula": "BiS2", "space_group": "C2/m", "property": "doping limits", "method": {"name": "r²SCAN+rVV10 supercells of the charged native defects, at one k-point, corrected for their size, and set against HSE06's band edges", "program": "VASP 6.6.1, with our DFT code for the band edges and the permittivity, and pydefect 0.10.1 for the correction", "known_error": "Where two crystals' limits differed by 0.75 eV or more, the one with the lower value had reached the higher measured carrier density in 26 of 26 p-type pairs, mostly against three oxides, and 36 of 47 n-type ones, and in wide gaps the limits can be too hopeful by 0.7 eV or more."}, "notes": ["A limit is the Fermi level at which the first of these native defects costs nothing, and says nothing of whether a dopant dissolves or is shallow.", "The remaining notes are on the crystal's structure and ground state.", "Without spin–orbit coupling, the gap in r²SCAN+rVV10 of a compound of Pb, Bi or Po can be far wider than the real one, as it is in PbTe and Bi₂Te₃.", "With spin–orbit coupling a gap in r²SCAN+rVV10 is usually too narrow, so it needn't be nearer the real one than the gap without."], "caution": "Some of these results are doubtful; see the notes after them.", "structure": {"cell": {"a": 15.835, "b": 4.021, "c": 11.403, "beta": 127.46}, "sites": [["Bi", "4i", 0.1053, 0, 0.3844], ["Bi", "4i", 0.203, 0, 0.1047], ["S", "4i", 0.1565, 0, 0.8409], ["S", "4i", 0.2866, 0, 0.6509], ["S", "4i", 0.4229, 0, 0.4653], ["S", "4i", 0.4642, 0, 0.052]], "relaxed_in": "r²SCAN+rVV10", "starting_structure": "a calculated one from the Materials Project"}, "values": {"host_band_gap_eV": 1.69, "p_type_limit_above_valence_band_eV": null, "n_type_limit_below_conduction_band_eV": 0.48, "growth_for_these_limits": "the only one that competing phases leave", "are_only_lower_bounds": true}, "ground_state": {"method": "r²SCAN+rVV10", "program": "our DFT code", "energy_above_hull_meV_per_atom": 11, "magnetic_order": "none"}, "notes_on_the_results": {"notes": ["The limits are from vacancies of Bi and S; the vacancy of a whole S₂ group; interstitial Bi and S; the antisites Bi on S and S on Bi. Of the sites of S, only three were calculated. Net charges are in brackets, with any spin. The elements' usual charges are no guide here, so each is taken with its electrons paired at growing charges of both signs, up to one that is too great for it, and beyond 4 only as far as its ions' full charges lead. Unpaired electrons are tried where one of those states has a level for them. A listed state needn't be the defect's stable one anywhere in the gap, and at a high charge may include carriers that the host traps beside it. A defect that rebuilds its bonds in a way that wasn't calculated may cost less, which would make a limit too hopeful. No group was calculated as an interstitial. The supercell has 48 atoms, and its images lie 10.0 Å apart. There, at one mean-value k-point, away from Γ, VASP relaxed 176 defect structures with PBEsol, and then, with r²SCAN+rVV10, each defect's best at each charge that it held. A relaxation stops, often at its first step in the second functional, once it is predicted to gain under 4 meV more in the first or 8 meV in the second, and that gain is counted. One that runs out of steps may have up to 50 meV left. The size correction (after Kumagai and Oba) uses a static permittivity of 18 to 112 by axis.", "Aligned by the mean electrostatic potential, HSE06's valence-band top lies 0.27 eV below r²SCAN+rVV10's, and its conduction-band bottom 0.13 eV above r²SCAN+rVV10's, whose gap is 1.30 eV with the supercell's settings. These values leave out spin–orbit coupling, which narrows the ground state's gap by 0.40 eV. The chemical potentials are bounded by the crystal's competing phases, calculated in our DFT code with r²SCAN+rVV10 at 0 K. Any lower form of its own formula is ignored. These energies put the crystal 11 meV per atom above its competing phases of other formulas, which is within the functional's error, so it is taken as level with them, which narrows the chemical potentials' range or fixes them.", "p-type limit: not settled, since the whole cell rearranged around the Bi vacancy (3+) and Bi on S (7+), which might pin first. The structures that did settle put it at −0.06 eV or more, counted from the valence-band top into the gap. Only with the Fermi level at that value would the S vacancy (2+) cost nothing. This is with chemical potentials, counted from the elements at 0 K, of −1.13 eV for Bi and 0.00 eV for S, in equilibrium with elemental S and solid Bi₂S₃ from the Materials Project.", "In that growth, with the Fermi level at the valence-band top, the formation energies, in the order in which the donors would pin it, are 0.12 eV for the S vacancy (2+), 0.26 eV for Bi on S (3+), 0.19 eV for the S₂ vacancy (2+), 0.66 eV for interstitial Bi (5+), 0.73 eV for Bi on S (5+), 0.36 eV for interstitial S (2+), 0.59 eV for S on Bi (3+), 0.87 eV for the S₂ vacancy (4+, spin 1), 1.01 eV for interstitial S (4+), 0.83 eV for interstitial S (3+, spin 1/2), 1.16 eV for Bi on S (4+, spin 1/2), 1.21 eV for interstitial Bi (4+, spin 1/2), 0.94 eV for interstitial Bi (3+), 1.08 eV for Bi on S (2+, spin 1/2), 1.08 eV for S on Bi (2+, spin 1/2), 1.41 eV for interstitial Bi (2+, spin 1/2), 0.81 eV for S on Bi (+), 1.98 eV for the Bi vacancy (2+, spin 1/2), 1.76 eV for Bi on S (+), 1.92 eV for interstitial Bi (+) and 1.94 eV for the Bi vacancy (+). Where a defect costs more at a greater charge, by these energies it never takes that charge with the Fermi level in the gap. Around the S vacancy (2+), its 3 nearest Bi (at first 2.63 to 2.78 Å away) move by 0.2 to 0.5 Å outwards.", "n-type limit: 0.48 eV, counted from the conduction-band bottom into the gap. With the Fermi level there, the Bi vacancy (3−) costs nothing. This is in the same growth.", "In that growth, with the Fermi level at the conduction-band bottom, the formation energies, in the order in which the acceptors would pin it, are −1.45 eV for the Bi vacancy (3−), −0.51 eV for S on Bi (3−), −0.28 eV for the S vacancy (2−), −0.20 eV for the Bi vacancy (2−, spin 1/2), 0.66 eV for the S vacancy (4−), 0.35 eV for S on Bi (2−, spin 1/2), 0.37 eV for interstitial S (2−), 0.38 eV for the S vacancy (−, spin 1/2), 0.39 eV for S on Bi (−), 0.44 eV for the Bi vacancy (−), 1.04 eV for the S₂ vacancy (2−), 3.02 eV for interstitial Bi (3−), 1.61 eV for Bi on S (−), 1.85 eV for the S₂ vacancy (−, spin 1/2) and 2.76 eV for interstitial Bi (−). Where a defect costs more at a greater charge, by these energies it never takes that charge with the Fermi level in the gap. Around the Bi vacancy (3−), its 5 nearest S (at first 2.62 to 2.85 Å away) move by up to 0.1 Å outwards and 0.3 Å inwards.", "The S vacancy (4+), the S vacancy (3+), the S₂ vacancy (3+), the S₂ vacancy (5+) and interstitial S (5+) are left out, since each doesn't hold that charge here, and takes electrons from the valence band or from distant atoms. The Bi vacancy (5−), the Bi vacancy (4−), the S₂ vacancy (4−), the S₂ vacancy (3−), interstitial Bi (2−), interstitial S (4−), interstitial S (−), interstitial S (3−), Bi on S (3−), Bi on S (2−), S on Bi (5−) and S on Bi (4−) are left out, since each doesn't hold that charge here, and gives electrons to the conduction band or to distant atoms. The S vacancy (3−) is left out, since it gave no energy, so a limit may in truth lie deeper in the gap. Whether a defect holds a charge was tested only in PBEsol or r²SCAN, so a state that is left out might be held with the Fermi level between r²SCAN's band edge and HSE06's. A hole or an electron in a wide orbital that is made of a band's own states is taken to move with that band's edge from r²SCAN to HSE06. The formation energies above include that change, which is 0.27 eV for the Bi vacancy (2+, spin 1/2), 0.54 eV for the S₂ vacancy (4+, spin 1), 0.54 eV for interstitial S (4+), 0.27 eV for interstitial S (3+, spin 1/2), 0.27 eV for S on Bi (2+, spin 1/2) and 0.25 eV for interstitial Bi (3−)."]}, "run_times": {"this_property": ["Our DFT code, r²SCAN single point, 2 runs (12 atoms): 6 s (40 k-points) and 11 s (135 k-points) on 4 vCPUs.", "Our DFT code, r²SCAN single point with band energies, 3 runs (12 atoms, 40 k-points): from 6 s (bands at 63 k-points) to 8 s (bands at 87 k-points) on 16 vCPUs (AMD EPYC), summing to 21 s.", "Our DFT code, r²SCAN single point with band energies, 2 runs (12 atoms): 9 s (81 k-points, bands at 4 k-points) and 11 s (40 k-points, bands at 26 k-points) on 4 vCPUs (AMD EPYC).", "Our DFT code, HSE06 single point with band energies (12 atoms, 81 k-points, bands at 8 k-points): 4.2 min on 16 vCPUs (AMD EPYC).", "Our DFT code, r²SCAN DFPT Γ-point phonons, permittivity and Born charges with their ground state (12 atoms, 60 k-points, further k-points of its own for the field's response): 75 s on 16 vCPUs (AMD EPYC).", "Our DFT code, r²SCAN DFPT Γ-point phonons with their ground state (12 atoms, 240 k-points): 70 s on 16 vCPUs (AMD EPYC).", "pydefect, finite-size charge corrections, 215 runs: 2 to 3 s each on 4 vCPUs, summing to 7.8 min.", "Its runs, timed or not, include those on the perfect crystal, and any on an element, but not those behind its hull of competing phases."]}}